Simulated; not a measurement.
{"formula": "Cs2Na2P2S6", "space_group": "C2/m", "property": "band gap", "method": {"name": "HSE06, without phonons or spin–orbit coupling, but for the values that name the coupling", "program": "dft", "known_error": "In our tests on 150 semiconductors to which it gave 1 to 4 eV, HSE06 missed the measured gap by 0.3 eV on average, and was up to about 1 eV too narrow in ionic ones."}, "notes": ["Coordinates of k are in the reciprocal axes of the conventional cell."], "structure": {"cell": {"a": 12.521, "b": 7.409, "c": 7.813, "beta": 98.24}, "sites": [["Cs", "4i", 0.16, 0, 0.3733], ["Na", "4g", 0, 0.2911, 0], ["P", "4i", 0.4815, 0, 0.353], ["S", "4i", 0.3747, 0, 0.7411], ["S", "8j", 0.1024, 0.2704, 0.7145]], "relaxed_in": "r²SCAN+rVV10", "starting_structure": "a calculated one from the Alexandria database"}, "values": {"band_gap_eV": 3.44, "gap_type": "indirect", "valence_top_at": "Γ", "conduction_bottom_at": "zone-boundary point k = (0, 0, 0.5)", "least_direct_gap_eV": 3.48, "least_direct_gap_at": "zone-boundary point k = (0, 0, 0.5)", "band_gap_with_spin_orbit_eV": 3.44}, "ground_state": {"method": "r²SCAN+rVV10", "program": "dft", "energy_above_hull_meV_per_atom": 64, "band_gap_eV": 2.69, "magnetic_order": "none"}, "notes_on_the_results": {"notes": ["Spin–orbit coupling doesn't change the gap in r²SCAN on this structure, and so is taken not to change HSE06's."]}, "run_times": {"this_property": ["HSE06 single point with band energies (12 atoms, 30 k-points, bands at 5 k-points): 22 s on 16 vCPUs (Intel Xeon).", "r²SCAN single point, 2 runs (12 atoms): 11 s (30 k-points) and 23 s (5×5×5 k-mesh) on 4 vCPUs (Intel Xeon).", "r²SCAN single point with band energies (12 atoms, 30 k-points, bands at 75 k-points): 9 s on 16 vCPUs (Intel Xeon).", "r²SCAN single point with band energies (12 atoms, 30 k-points, bands at 25 k-points): 22 s on 4 vCPUs (Intel Xeon).", "r²SCAN+SOC single point with band energies (12 atoms, 30 k-points, with a search for the band edges over many further k-points): 18 s on 16 vCPUs (Intel Xeon).", "Together these used 17 vCPU-minutes.", "Of these, the runs added for a study of the band edges with spin–orbit coupling (methods run: r²SCAN, r²SCAN+SOC) used 11 vCPU-minutes.", "A calculation may also rest on runs that weren't added for it."]}}